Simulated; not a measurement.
{"formula": "BaFe(SeO4)2", "space_group": "P-1", "property": "phonon spectrum", "method": {"name": "harmonic phonons by finite displacements in r²SCAN+U", "program": "The DFT code for the forces and phonopy 4.13 for the interpolation, with our own scripts for the force constants and sums", "known_error": "In our tests of r²SCAN on magnetic insulators, mostly with a U, the highest optical frequency at Γ, without any longitudinal shift, was typically 1% from the measured one and at worst 35% (17 crystals), and the entropy, which lacks the spins' part, up to 22% too low (4)."}, "notes": ["The force constants are from frozen waves at 8 distinct wavevectors, on a superlattice that is at least 10 Å across.", "The LO–TO splitting is from Born charges and ε∞ found by perturbation theory with PBEsol+U, on the crystal as relaxed in PBEsol+U, with a U of 3.5 eV on Fe, so the longitudinal modes and the highest frequency are less sure than the rest.", "The optical frequencies at Γ are without the shift of the longitudinal modes.", "The sums over the modes are given whether or not the crystal survives to each temperature, and leave out anharmonicity, thermal expansion and the spins' part.", "An instability between the calculated wavevectors could be missed, as could a weak one to a uniform strain.", "The Debye temperature is that of a Debye spectrum with the same mean frequency, and can lie far from the usual one, which rests on the sound waves.", "The dispersion's lines are in the reciprocal axes of the conventional cell, and run from Γ up to the wave that doubles the primitive cell. A point with * is interpolated, which is least sure for the lowest branches, and can make a real mode imaginary. At ζ = 0 the longitudinal modes have their shift for that direction.", "Wavevectors q are in the reciprocal axes of the conventional cell.", "The remaining notes are on the crystal's structure and ground state.", "The crystal's structure is within 0.1 Å of space group R-3.", "In our tests on oxides, the gap in r²SCAN with a U missed measured ones by 0.5 eV on average, and was about as often too wide as too narrow.", "r²SCAN+U can choose the wrong magnetic order, or give one to a crystal that really has none.", "With a U, an order of the d orbitals can distort a crystal far more than it really does."], "caution": "Some of these results are doubtful; see the notes after them.", "values": {"has_imaginary_modes": false, "highest_frequency_cm-1": 907, "optical_frequencies_at_gamma_cm-1": [86, 86, 96, 102, 117, 117, 120, 140, 175, 183, 186, 203, 209, 275, 283, 336, 340, 350, 359, 390, 426, 431, 435, 435, 436, 817, 819, 826, 839, 840, 842, 848, 885], "highest_longitudinal_frequency_at_gamma_cm-1": 902, "frequencies_at_zone_boundary_cm-1": {"q = (0, 1/2, 0)": [49, 66, 71, 90, 99, 105, 111, 124, 128, 152, 160, 166, 171, 181, 205, 207, 211, 275, 334, 344, 349, 368, 391, 404, 435, 448, 453, 459, 815, 822, 826, 844, 846, 856, 868, 901], "q = (1/2, 1/2, 1/2)": [50, 65, 73, 86, 97, 108, 112, 126, 133, 154, 159, 164, 168, 183, 197, 209, 218, 269, 338, 347, 352, 366, 395, 404, 437, 448, 454, 459, 816, 820, 836, 845, 848, 853, 871, 906], "q = (0, 0, 1/2)": [50, 56, 58, 59, 66, 86, 105, 114, 130, 147, 149, 150, 152, 195, 216, 217, 274, 285, 340, 347, 350, 357, 418, 426, 430, 439, 443, 447, 816, 823, 826, 839, 842, 848, 886, 892], "q = (1/2, 0, 1/2)": [51, 65, 72, 89, 97, 106, 112, 126, 126, 156, 162, 164, 172, 187, 208, 214, 216, 272, 337, 344, 351, 362, 385, 407, 435, 446, 453, 460, 816, 821, 833, 843, 848, 854, 870, 904], "q = (1/2, 1/2, 0)": [59, 68, 84, 90, 95, 104, 118, 131, 142, 143, 159, 161, 166, 172, 195, 205, 223, 272, 340, 340, 352, 365, 400, 404, 438, 441, 445, 474, 817, 820, 839, 848, 849, 853, 870, 903], "q = (1/2, 0, 0)": [60, 69, 85, 88, 96, 104, 119, 126, 140, 149, 160, 160, 170, 172, 199, 212, 228, 274, 325, 345, 356, 360, 392, 407, 434, 442, 444, 475, 818, 820, 835, 845, 849, 855, 872, 899], "q = (0, 1/2, 1/2)": [60, 68, 84, 92, 95, 109, 121, 123, 142, 145, 155, 161, 169, 169, 195, 205, 221, 279, 325, 343, 357, 361, 396, 407, 433, 443, 447, 471, 817, 821, 825, 848, 850, 857, 865, 896]}, "dispersion_cm-1": {"(ζ, 0, 0)": {"ζ = 0": [0, 0, 0, 86, 94, 98, 102, 117, 119, 124, 140, 175, 183, 186, 208, 238, 275, 283, 338, 343, 350, 359, 392, 425, 431, 435, 435, 470, 817, 820, 826, 839, 841, 846, 885, 896], "ζ = 1/4*": [43, 47, 76, 80, 87, 99, 117, 123, 131, 140, 148, 152, 180, 194, 205, 214, 257, 273, 333, 344, 353, 361, 388, 416, 435, 439, 441, 473, 815, 822, 833, 838, 849, 855, 869, 901], "ζ = 1/2": [60, 69, 85, 88, 96, 104, 119, 126, 140, 149, 160, 160, 170, 172, 199, 212, 228, 274, 325, 345, 356, 360, 392, 407, 434, 442, 444, 475, 818, 820, 835, 845, 849, 855, 872, 899]}, "(0, ζ, 0)": {"ζ = 0": [0, 0, 0, 86, 93, 100, 102, 117, 117, 128, 140, 175, 184, 186, 204, 235, 275, 284, 336, 345, 350, 359, 396, 425, 431, 435, 436, 467, 817, 820, 826, 839, 841, 847, 885, 893], "ζ = 1/4*": [51, 53, 74, 79, 82, 95, 119, 124, 130, 135, 145, 155, 166, 197, 207, 212, 255, 276, 336, 344, 352, 364, 388, 417, 434, 441, 444, 464, 817, 821, 823, 838, 850, 853, 870, 900], "ζ = 1/2": [49, 66, 71, 90, 99, 105, 111, 124, 128, 152, 160, 166, 171, 181, 205, 207, 211, 275, 334, 344, 349, 368, 391, 404, 435, 448, 453, 459, 815, 822, 826, 844, 846, 856, 868, 901]}, "(0, 0, ζ)": {"ζ = 0": [0, 0, 0, 86, 86, 102, 117, 117, 120, 123, 140, 175, 186, 191, 205, 209, 275, 286, 336, 340, 350, 359, 425, 431, 432, 435, 436, 442, 817, 823, 826, 839, 841, 848, 885, 888], "ζ = 1/4*": [27, 30, 37, 76, 78, 104, 108, 114, 124, 130, 146, 163, 173, 193, 212, 214, 274, 285, 339, 342, 351, 358, 421, 429, 430, 437, 441, 445, 816, 823, 826, 839, 842, 848, 885, 890], "ζ = 1/2": [50, 56, 58, 59, 66, 86, 105, 114, 130, 147, 149, 150, 152, 195, 216, 217, 274, 285, 340, 347, 350, 357, 418, 426, 430, 439, 443, 447, 816, 823, 826, 839, 842, 848, 886, 892]}}, "density_of_states": {"bin_width_cm-1": 50, "percent_of_modes": [1, 13, 14, 12, 6, 4, 6, 8, 11, 3, 0, 0, 0, 0, 0, 0, 13, 8, 2]}, "mean_frequency_cm-1": 371, "mean_frequency_by_element_cm-1": {"Ba": 81, "Fe": 195, "Se": 335, "O": 438}, "debye_temperature_of_the_mean_frequency_K": 711, "widest_gap_cm-1": 338, "branch_groups": [{"branches": 18, "range_cm-1": [0, 286], "kinetic_energy_percent": {"O": 48, "Se": 20, "Ba": 17, "Fe": 16}}, {"branches": 4, "range_cm-1": [325, 368], "kinetic_energy_percent": {"O": 95}}, {"branches": 6, "range_cm-1": [382, 475], "kinetic_energy_percent": {"O": 82, "Se": 16}}, {"branches": 8, "range_cm-1": [813, 907], "kinetic_energy_percent": {"O": 84, "Se": 16}}], "zero_point_energy_meV_per_atom": 68.9, "vibrational_free_energy_meV_per_atom": {"50 K": 69, "100 K": 66, "200 K": 54, "298 K": 34, "600 K": -61, "1000 K": -242}, "vibrational_entropy_J_per_K_mol_atoms": {"50 K": 2.3, "100 K": 7.1, "200 K": 15.8, "298 K": 22.6, "600 K": 37.2, "1000 K": 49.2}, "isochoric_heat_capacity_J_per_K_mol_atoms": {"50 K": 4.5, "100 K": 9.6, "200 K": 15.4, "298 K": 18.6, "600 K": 22.7, "1000 K": 24.1}, "isochoric_specific_heat_at_298_K_J_per_g_K": 0.467, "mean_on_site_force_constant_N_per_m": {"Ba": 65, "Fe": 148, "Se": 931, "O": 253}, "rms_displacement_along_one_axis_at_298_K_Å": {"Ba": 0.109, "Fe": 0.092, "Se": 0.086, "O": 0.114}, "rms_displacement_along_one_axis_at_0_K_Å": {"Ba": 0.042, "Fe": 0.044, "Se": 0.038, "O": 0.064}, "rms_displacement_by_axis_at_298_K_Å": {"Ba": {"a": 0.102, "b": 0.104, "c": 0.119}, "Fe": {"a": 0.088, "b": 0.091, "c": 0.096}, "Se": {"a": 0.08, "b": 0.083, "c": 0.093}, "O": {"a": 0.107, "b": 0.11, "c": 0.122}}}, "structure": {"cell": {"a": 5.038, "b": 5.061, "c": 8.101, "alpha": 108.05, "beta": 90.21, "gamma": 119.64}, "sites": [["Ba", "1a", 0, 0, 0], ["Fe", "1f", 0.5, 0, 0.5], ["Se", "2i", 0.2426, 0.4868, 0.729], ["O", "2i", 0.0949, 0.8609, 0.3303], ["O", "2i", 0.2263, 0.7608, 0.6674], ["O", "2i", 0.3161, 0.6322, 0.9476], ["O", "2i", 0.4676, 0.5615, 0.3317]], "relaxed_in": "r²SCAN+U (U = 2.5 eV on Fe)", "starting_structure": "a calculated one from the Alexandria database"}, "ground_state": {"method": "r²SCAN+U", "program": "dft", "energy_above_hull_meV_per_atom": 66, "magnetic_order": "ferromagnetic", "kind_of_order_is_decided_in_this_method": false}, "notes_on_the_results": {"notes": ["The zone's boundary is listed only where a wave doubles the cell. The softest mode there has 58% of its kinetic energy on Ba, 18% on Se and 15% on O. Ba moves furthest.", "The forces are those of its calculated ferromagnetic order at 0 K.", "Its d or f orbitals are ordered, and how its modes split depends on which of their states the search found.", "The remaining notes are on the crystal's structure and ground state.", "The crystal's relaxation began in space group R-3 with 12 atoms in the primitive cell, and didn't keep that symmetry.", "The magnetic order is undecided, since the lowest states are too close to rank with confidence.", "The gap depends on the order: in r²SCAN+U and on the same k-points, another state, with opposed spins and no net moment, has a gap that is 0.07 eV wider."]}, "run_times": {"this_property": ["r²SCAN+U single point, 178 runs (spin-polarised): from 17 s (12 atoms, 144 k-points) to 91 s (24 atoms, 72 k-points) on 16 vCPUs (AMD EPYC), summing to 2.5 h.", "PBEsol+U single point, 4 runs (12 atoms, spin-polarised): from 11 s (32 k-points, light settings) to 20 s (60 k-points) on 4 vCPUs (AMD EPYC), summing to 61 s.", "PBEsol+U search for the lowest filling of the orbitals, 2 runs (12 atoms, 18 k-points, spin-polarised, light settings): 14 to 71 s each on 4 vCPUs (AMD EPYC).", "PBEsol+U relaxation, 2 runs (12 atoms, spin-polarised): 18 s (60 k-points, 8 steps) and 32 s (256 k-points, 2 steps) on 16 vCPUs (AMD EPYC).", "PBEsol+U single point with band energies, 2 runs (12 atoms, 256 k-points, spin-polarised): 17 s (bands at 29 k-points) and 23 s (bands at 194 k-points) on 16 vCPUs (AMD EPYC).", "PBEsol+U DFPT permittivity and Born charges with their ground state (12 atoms, 108 k-points, further k-points of its own for the field's response, spin-polarised): 2.3 min on 16 vCPUs (AMD EPYC).", "phonopy, phonon spectrum and thermal properties from given force constants (12 atoms): 5 s on 4 vCPUs (AMD EPYC).", "phonopy, phonon density of states from given force constants (12 atoms): 3 s on 4 vCPUs (AMD EPYC).", "phonopy, phonon dispersion from given force constants (12 atoms): 2 s on 4 vCPUs (AMD EPYC).", "Together these used 42 vCPU-hours."]}}